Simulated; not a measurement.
{"formula": "Bi2CdO4", "space_group": "I4_1/amd", "property": "band gap", "method": {"name": "HSE06, without phonons or spin–orbit coupling, but for the values that name the coupling", "program": "dft", "known_error": "In our tests on crystals other than halides to which it gave 4 to 6 eV, HSE06 missed 14 measured band gaps by 0.4 eV on average, nearly always too narrow, and 28 edges of absorption by as much, either way."}, "notes": ["HSE06's band edges were sought on its k-mesh, at points where the ground state's bands lie at or near their edges, and where its own levels pointed to a narrower gap. So a place that symmetry doesn't fix is usually taken from those bands, and is only rough.", "The change that spin–orbit coupling makes to the gap is from HSE06 made self-consistent with it.", "Coordinates of k are in the reciprocal axes of the conventional cell."], "values": {"band_gap_eV": 4.07, "gap_type": "indirect", "valence_top_at": "near k = (0.25, 0.25, 0.33)", "conduction_bottom_at": "near k = (0, 0, 0.16)", "least_direct_gap_eV": 4.11, "least_direct_gap_at": "near k = (0, 0, 0.16)", "band_gap_with_spin_orbit_eV": 4.0, "gap_type_with_spin_orbit": "indirect, but nearly direct", "least_direct_gap_with_spin_orbit_eV": 4.02}, "structure": {"origin_choice": 2, "cell": {"a": 14.577, "c": 9.331}, "sites": [["Bi", "16g", 0.1581, 0.4081, 0.875], ["Bi", "16h", 0, 0.1107, 0.2231], ["Cd", "16f", 0.3907, 0, 0], ["O", "16g", 0.3945, 0.6445, 0.875], ["O", "16h", 0, 0.0178, 0.6848], ["O", "32i", 0.1559, 0.052, 0.1179]], "relaxed_in": "r²SCAN", "starting_structure": "a measured one from the Crystallography Open Database"}, "ground_state": {"method": "r²SCAN", "program": "dft", "energy_above_hull_meV_per_atom": 0, "band_gap_eV": 3.32, "band_gap_with_spin_orbit_eV": 3.24, "magnetic_order": "none"}, "notes_on_the_results": {"notes": ["At their nearest, the two edges' k-points lie 0.19 Å⁻¹ apart."]}, "run_times": {"this_property": ["HSE06 single point with band energies, 2 runs (56 atoms, 2×2×2 k-mesh): 44 s (bands at 4 k-points) and 74 s (bands at 3 k-points) on 32 vCPUs.", "HSE06+SOC single point with band energies (56 atoms, 2×2×2 k-mesh, bands at 3 k-points): 23 min on 32 vCPUs (Intel Xeon).", "Together these used 14 vCPU-hours."]}}